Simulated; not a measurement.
{"formula": "SnP2S6", "space_group": "R3", "property": "spin–orbit splittings at the band edges", "method": {"name": "r²SCAN with spin–orbit coupling", "program": "dft", "known_error": "In our tests on 11 semiconductors with no atom heavier than tellurium, r²SCAN's split-off energies were typically 5% under the measured ones (in Carrier and Wei, arXiv:cond-mat/0403409), while its gaps are usually too narrow, and its spin splittings have had only one test against measurement (Sakano et al., arXiv:1205.3005)."}, "notes": ["The bands, and so the gap, were made self-consistent with spin–orbit coupling, with no atom moved.", "Coordinates of k are in the reciprocal axes of the conventional cell.", "The remaining notes are on the crystal's structure and ground state.", "The gap in r²SCAN+rVV10 is typically 20 to 30% too narrow, by our tests."], "structure": {"cell": {"a": 6.017, "c": 19.484}, "sites": [["Sn", "3a", 0, 0, 0], ["P", "3a", 0, 0, 0.2757], ["P", "3a", 0, 0, 0.3896], ["S", "9b", 0.0122, 0.3393, 0.0845], ["S", "9b", 0.0132, 0.676, 0.9148]], "relaxed_in": "r²SCAN+rVV10", "starting_structure": "a calculated one from the Materials Project"}, "values": {"r²SCAN_gap_without_the_coupling_eV": 1.58, "r²SCAN_gap_with_the_coupling_eV": 1.58, "valence_top_at": "near k = (0.33, 0.33, 0.5)", "conduction_bottom_at": "Γ", "valence_spin_splitting_meV": 6, "conduction_spin_splitting_meV": 0, "conduction_spin_splitting_coefficient_α_eV_Å": "under 0.05"}, "measured": ["Measured: band gap 2.3 eV (layered rhombohedral R3, single crystal, UV-Vis-NIR transmission)."], "ground_state": {"method": "r²SCAN+rVV10", "program": "dft", "energy_above_hull_meV_per_atom": 0, "magnetic_order": "none"}, "notes_on_the_results": {"notes": ["Without the coupling, neither edge is a threefold level that lies clear of the other bands, so no split-off energy is given.", "Spins at the valence edge: the band's two branches lie 6.5 meV apart. The edge is a valley away from the k-points at which time reversal makes them meet, so it has no linear coefficient.", "Spins at the conduction edge: the band's two branches lie within 1 meV of each other. Near Γ they have no splitting that is linear in k, or one with a coefficient under 0.05 eV Å. The fit gives about 0.025, which is too small to be resolved here."]}, "run_times": {"this_property": ["r²SCAN single point, 2 runs (9 atoms): 7 s (4×4×4 k-mesh) and 12 s (200 k-points) on 4 vCPUs (AMD EPYC).", "r²SCAN single point with band energies, 3 runs (9 atoms, 4×4×4 k-mesh): from 12 s (bands at 47 k-points) to 16 s (bands at 64 k-points) on 4 vCPUs (AMD EPYC), summing to 42 s.", "r²SCAN+SOC single point with band energies (9 atoms, 4×4×4 k-mesh, with a search for the band edges over many further k-points): 9 s on 16 vCPUs (AMD EPYC).", "Together these used 6.5 vCPU-minutes."]}}